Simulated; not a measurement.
{"material": "amorphous Nb₀.₈La₀.₂O₂.₃ on GaN", "family": "amorphous insulators on GaN and silicon carbide", "design": {"channel": "GaN", "host": "Nb", "guest": "La", "share": 0.2, "nitrogen": 0}, "what": "one periodic stack of amorphous Nb₀.₈La₀.₂O₂.₃ and GaN(0001), with two interfaces", "formula": "Ga120La6Nb24H18N120O78", "method": "Quenched from the melt with the learned potential PET-MAD, and partly relaxed in r²SCAN with the channel's inner planes held. The barriers use this stack's line-up, HSE06 edges for the channel, and dielectric-dependent PBE0 edges for the vibrating glass. The channel is two mirrored halves, whose backs are capped with hydrogen and face each other across a gap.", "check_against_measurements": {"summary": "Barriers for holes were compared with 18 photoemission values from three groups, mostly of simple oxides on GaN. A change of insulator within one group's values was 0.63 eV off, against 1.03 eV for predicting no change, but among the metal oxides alone it was hardly better than predicting no change. Barriers for electrons failed the same check (1.6 eV off, no better than no change), and oxynitrides, the interface's own dipole and the other properties are unchecked.", "properties": {"barrier for holes": {"bar": "missed, with an error in a change of 0.63 eV, where 0.5 was allowed and predicting no change gives 1.03", "least_change_taken_as_resolved": "0.65 eV"}}, "failed": {"barrier for electrons": "an error in a change of 1.63 eV, against a bar of 0.50 and 1.60 for predicting no change"}}, "known_limit": "Against 12 measured cases on GaN and SiC, ten of this method's conduction edges were within about 0.8 eV, as often high as low. MgO's was about 3 eV too low, and that of an oxide of Al and Ti 1.5 eV too high. So a change in the barrier for electrons between insulators was no better than predicting none.", "caveats": ["By our own rule, a cell is partly crystallised if its cations' strongest Bragg peak is over half a perfect crystal's. Glassy ones have 0.15 to 0.4 of it, and some lie between.", "The hybrid's gaps of these glasses can miss those of real films by about 2 eV either way. Silica's is 9.9 eV against a measured 8.9 (Afanas'ev and Stesmans, 2000), and MgO's barriers on GaN are 2.3 eV for holes and 0.1 for electrons, against a measured 1.2 and 2.8 (Supardan and colleagues, 2019)."], "quench_ps": 13.8, "partly_crystallised": false, "strongest_bragg_peak_of_the_cations": 0.311, "barriers_ev": {"electrons": 1.394, "holes": 0.713}, "r2scan_gap_at_one_k_point_ev": 2.047, "largest_force_left_ev_angstrom": 0.08, "structure_from_learned_potential": {"lattice_angstrom": [[9.567, 5.524, 0.0], [-9.567, 5.524, 0.0], [0.0, 0.0, 48.567]], "sites_fractional": [["Ga", 0.0014, 0.5001, 0.5793], ["Ga", 0.1681, 0.8354, 0.5769], ["Ga", 0.0016, 0.0017, 0.5763], ["Ga", 0.1727, 0.3365, 0.5763], ["Ga", 0.3388, 0.6697, 0.5795], ["Ga", 0.3328, 0.1672, 0.5763], ["Ga", 0.5048, 0.5057, 0.5783], ["Ga", 0.6694, 0.8356, 0.5766], ["Ga", 0.4971, 0.9969, 0.5781], ["Ga", 0.6671, 0.3338, 0.5716], ["Ga", 0.8346, 0.6696, 0.578], ["Ga", 0.8395, 0.168, 0.5786], ["N", 0.168, 0.6662, 0.5663], ["N", 0.3348, 0.0016, 0.5637], ["N", 0.1678, 0.1673, 0.5638], ["N", 0.3382, 0.504, 0.5643], ["N", 0.5016, 0.8361, 0.5642], ["N", 0.5009, 0.3358, 0.5648], ["N", 0.6712, 0.6686, 0.5638], ["N", 0.8359, 0.0037, 0.5644], ["N", 0.6686, 0.1658, 0.5662], ["N", 0.8352, 0.5015, 0.5652], ["N", 0.0009, 0.8338, 0.5638], ["N", 0.0031, 0.3358, 0.565], ["Ga", 0.1675, 0.6665, 0.525], ["Ga", 0.3334, 0.9998, 0.5239], ["Ga", 0.1664, 0.1665, 0.5237], ["Ga", 0.3344, 0.5013, 0.5244], ["Ga", 0.4996, 0.833, 0.5243], ["Ga", 0.4986, 0.3341, 0.5236], ["Ga", 0.6674, 0.6669, 0.5241], ["Ga", 0.8335, 0.0003, 0.5241], ["Ga", 0.6667, 0.1644, 0.5241], ["Ga", 0.8356, 0.5023, 0.5239], ["Ga", 0.0002, 0.8334, 0.524], ["Ga", 0.0005, 0.3338, 0.5245], ["N", 0.0, 0.5, 0.5111], ["N", 0.1667, 0.8333, 0.5111], ["N", 0.0, 0.0, 0.5111], ["N", 0.1667, 0.3333, 0.5111], ["N", 0.3333, 0.6667, 0.5111], ["N", 0.3333, 0.1667, 0.5111], ["N", 0.5, 0.5, 0.5111], ["N", 0.6667, 0.8333, 0.5111], ["N", 0.5, 0.0, 0.5111], ["N", 0.6667, 0.3333, 0.5111], ["N", 0.8333, 0.6667, 0.5111], ["N", 0.8333, 0.1667, 0.5111], ["Ga", 0.0, 0.5, 0.4708], ["Ga", 0.1667, 0.8333, 0.4708], ["Ga", 0.0, 0.0, 0.4708], ["Ga", 0.1667, 0.3333, 0.4708], ["Ga", 0.3333, 0.6667, 0.4708], ["Ga", 0.3333, 0.1667, 0.4708], ["Ga", 0.5, 0.5, 0.4708], ["Ga", 0.6667, 0.8333, 0.4708], ["Ga", 0.5, 0.0, 0.4708], ["Ga", 0.6667, 0.3333, 0.4708], ["Ga", 0.8333, 0.6667, 0.4708], ["Ga", 0.8333, 0.1667, 0.4708], ["N", 0.1667, 0.6667, 0.4576], ["N", 0.3333, 1.0, 0.4576], ["N", 0.1667, 0.1667, 0.4576], ["N", 0.3333, 0.5, 0.4576], ["N", 0.5, 0.8333, 0.4576], ["N", 0.5, 0.3333, 0.4576], ["N", 0.6667, 0.6667, 0.4576], ["N", 0.8333, 1.0, 0.4576], ["N", 0.6667, 0.1667, 0.4576], ["N", 0.8333, 0.5, 0.4576], ["N", 0.0, 0.8333, 0.4576], ["N", 1.0, 0.3333, 0.4576], ["Ga", 0.1667, 0.6667, 0.4173], ["Ga", 0.3333, 1.0, 0.4173], ["Ga", 0.1667, 0.1667, 0.4173], ["Ga", 0.3333, 0.5, 0.4173], ["Ga", 0.5, 0.8333, 0.4173], ["Ga", 0.5, 0.3333, 0.4173], ["Ga", 0.6667, 0.6667, 0.4173], ["Ga", 0.8333, 1.0, 0.4173], ["Ga", 0.6667, 0.1667, 0.4173], ["Ga", 0.8333, 0.5, 0.4173], ["Ga", 0.0, 0.8333, 0.4173], ["Ga", 1.0, 0.3333, 0.4173], ["N", 0.0, 0.5, 0.4041], ["N", 0.1667, 0.8333, 0.4041], ["N", 0.0, 0.0, 0.4041], ["N", 0.1667, 0.3333, 0.4041], ["N", 0.3333, 0.6667, 0.4041], ["N", 0.3333, 0.1667, 0.4041], ["N", 0.5, 0.5, 0.4041], ["N", 0.6667, 0.8333, 0.4041], ["N", 0.5, 0.0, 0.4041], ["N", 0.6667, 0.3333, 0.4041], ["N", 0.8333, 0.6667, 0.4041], ["N", 0.8333, 0.1667, 0.4041], ["Ga", 0.0, 0.5, 0.3638], ["Ga", 0.1667, 0.8333, 0.3638], ["Ga", 0.0, 0.0, 0.3638], ["Ga", 0.1667, 0.3333, 0.3638], ["Ga", 0.3333, 0.6667, 0.3638], ["Ga", 0.3333, 0.1667, 0.3638], ["Ga", 0.5, 0.5, 0.3638], ["Ga", 0.6667, 0.8333, 0.3638], ["Ga", 0.5, 0.0, 0.3638], ["Ga", 0.6667, 0.3333, 0.3638], ["Ga", 0.8333, 0.6667, 0.3638], ["Ga", 0.8333, 0.1667, 0.3638], ["N", 0.1667, 0.6667, 0.3506], ["N", 0.3333, 1.0, 0.3506], ["N", 0.1667, 0.1667, 0.3506], ["N", 0.3333, 0.5, 0.3506], ["N", 0.5, 0.8333, 0.3506], ["N", 0.5, 0.3333, 0.3506], ["N", 0.6667, 0.6667, 0.3506], ["N", 0.8333, 1.0, 0.3506], ["N", 0.6667, 0.1667, 0.3506], ["N", 0.8333, 0.5, 0.3506], ["N", 0.0, 0.8333, 0.3506], ["N", 1.0, 0.3333, 0.3506], ["H", 0.3333, 1.0, 0.3296], ["H", 0.1667, 0.1667, 0.3296], ["H", 0.3333, 0.5, 0.3296], ["H", 0.5, 0.8333, 0.3296], ["H", 0.6667, 0.6667, 0.3296], ["H", 0.6667, 0.1667, 0.3296], ["H", 0.8333, 0.5, 0.3296], ["H", 0.0, 0.8333, 0.3296], ["H", 1.0, 0.3333, 0.3296], ["Ga", 0.9962, 0.5021, 0.0007], ["Ga", 0.1645, 0.8354, 0.0005], ["Ga", 0.9977, 0.0002, 0.0008], ["Ga", 0.1662, 0.3367, 0.001], ["Ga", 0.3308, 0.6675, 0.9995], ["Ga", 0.3327, 0.1669, 0.0001], ["Ga", 0.4958, 0.4967, 0.9995], ["Ga", 0.6616, 0.834, 0.9989], ["Ga", 0.4972, 0.9994, 0.0001], ["Ga", 0.6652, 0.3351, 0.0006], ["Ga", 0.8317, 0.6685, 0.0006], ["Ga", 0.8338, 0.1715, 0.9989], ["N", 0.1642, 0.668, 0.0128], ["N", 0.3319, 0.0008, 0.0136], ["N", 0.1658, 0.1684, 0.0126], ["N", 0.333, 0.502, 0.0132], ["N", 0.4971, 0.8341, 0.0135], ["N", 0.4981, 0.3326, 0.0137], ["N", 0.6628, 0.6666, 0.012], ["N", 0.8298, 0.0016, 0.0121], ["N", 0.6649, 0.1672, 0.0125], ["N", 0.8305, 0.5018, 0.0138], ["N", 0.9976, 0.8335, 0.014], ["N", 0.9987, 0.3358, 0.0138], ["Ga", 0.1667, 0.6669, 0.0532], ["Ga", 0.3335, 0.0002, 0.0535], ["Ga", 0.1669, 0.1669, 0.0533], ["Ga", 0.3337, 0.5007, 0.0533], ["Ga", 0.4997, 0.8334, 0.0533], ["Ga", 0.4999, 0.3333, 0.0535], ["Ga", 0.666, 0.6667, 0.0529], ["Ga", 0.8324, 0.0002, 0.0529], ["Ga", 0.6666, 0.1666, 0.0531], ["Ga", 0.8331, 0.5003, 0.0537], ["Ga", 0.9999, 0.8331, 0.0538], ["Ga", 0.9996, 0.3334, 0.0536], ["N", 0.0, 0.5, 0.0667], ["N", 0.1667, 0.8333, 0.0667], ["N", 0.0, 0.0, 0.0667], ["N", 0.1667, 0.3333, 0.0667], ["N", 0.3333, 0.6667, 0.0667], ["N", 0.3333, 0.1667, 0.0667], ["N", 0.5, 0.5, 0.0667], ["N", 0.6667, 0.8333, 0.0667], ["N", 0.5, 0.0, 0.0667], ["N", 0.6667, 0.3333, 0.0667], ["N", 0.8333, 0.6667, 0.0667], ["N", 0.8333, 0.1667, 0.0667], ["Ga", 0.0, 0.5, 0.107], ["Ga", 0.1667, 0.8333, 0.107], ["Ga", 0.0, 0.0, 0.107], ["Ga", 0.1667, 0.3333, 0.107], ["Ga", 0.3333, 0.6667, 0.107], ["Ga", 0.3333, 0.1667, 0.107], ["Ga", 0.5, 0.5, 0.107], ["Ga", 0.6667, 0.8333, 0.107], ["Ga", 0.5, 0.0, 0.107], ["Ga", 0.6667, 0.3333, 0.107], ["Ga", 0.8333, 0.6667, 0.107], ["Ga", 0.8333, 0.1667, 0.107], ["N", 0.1667, 0.6667, 0.1201], ["N", 0.3333, 1.0, 0.1201], ["N", 0.1667, 0.1667, 0.1201], ["N", 0.3333, 0.5, 0.1201], ["N", 0.5, 0.8333, 0.1201], ["N", 0.5, 0.3333, 0.1201], ["N", 0.6667, 0.6667, 0.1201], ["N", 0.8333, 1.0, 0.1201], ["N", 0.6667, 0.1667, 0.1201], ["N", 0.8333, 0.5, 0.1201], ["N", 0.0, 0.8333, 0.1201], ["N", 1.0, 0.3333, 0.1201], ["Ga", 0.1667, 0.6667, 0.1604], ["Ga", 0.3333, 1.0, 0.1604], ["Ga", 0.1667, 0.1667, 0.1604], ["Ga", 0.3333, 0.5, 0.1604], ["Ga", 0.5, 0.8333, 0.1604], ["Ga", 0.5, 0.3333, 0.1604], ["Ga", 0.6667, 0.6667, 0.1604], ["Ga", 0.8333, 1.0, 0.1604], ["Ga", 0.6667, 0.1667, 0.1604], ["Ga", 0.8333, 0.5, 0.1604], ["Ga", 0.0, 0.8333, 0.1604], ["Ga", 1.0, 0.3333, 0.1604], ["N", 0.0, 0.5, 0.1736], ["N", 0.1667, 0.8333, 0.1736], ["N", 0.0, 0.0, 0.1736], ["N", 0.1667, 0.3333, 0.1736], ["N", 0.3333, 0.6667, 0.1736], ["N", 0.3333, 0.1667, 0.1736], ["N", 0.5, 0.5, 0.1736], ["N", 0.6667, 0.8333, 0.1736], ["N", 0.5, 0.0, 0.1736], ["N", 0.6667, 0.3333, 0.1736], ["N", 0.8333, 0.6667, 0.1736], ["N", 0.8333, 0.1667, 0.1736], ["Ga", 0.0, 0.5, 0.2139], ["Ga", 0.1667, 0.8333, 0.2139], ["Ga", 0.0, 0.0, 0.2139], ["Ga", 0.1667, 0.3333, 0.2139], ["Ga", 0.3333, 0.6667, 0.2139], ["Ga", 0.3333, 0.1667, 0.2139], ["Ga", 0.5, 0.5, 0.2139], ["Ga", 0.6667, 0.8333, 0.2139], ["Ga", 0.5, 0.0, 0.2139], ["Ga", 0.6667, 0.3333, 0.2139], ["Ga", 0.8333, 0.6667, 0.2139], ["Ga", 0.8333, 0.1667, 0.2139], ["N", 0.1667, 0.6667, 0.2271], ["N", 0.3333, 1.0, 0.2271], ["N", 0.1667, 0.1667, 0.2271], ["N", 0.3333, 0.5, 0.2271], ["N", 0.5, 0.8333, 0.2271], ["N", 0.5, 0.3333, 0.2271], ["N", 0.6667, 0.6667, 0.2271], ["N", 0.8333, 1.0, 0.2271], ["N", 0.6667, 0.1667, 0.2271], ["N", 0.8333, 0.5, 0.2271], ["N", 0.0, 0.8333, 0.2271], ["N", 1.0, 0.3333, 0.2271], ["H", 0.3333, 1.0, 0.2481], ["H", 0.1667, 0.1667, 0.2481], ["H", 0.3333, 0.5, 0.2481], ["H", 0.5, 0.8333, 0.2481], ["H", 0.6667, 0.6667, 0.2481], ["H", 0.6667, 0.1667, 0.2481], ["H", 0.8333, 0.5, 0.2481], ["H", 0.0, 0.8333, 0.2481], ["H", 1.0, 0.3333, 0.2481], ["O", 0.3595, 0.5751, 0.758], ["Nb", 0.4545, 0.3259, 0.9353], ["Nb", 0.4824, 0.7689, 0.9361], ["O", 0.6725, 0.3609, 0.9626], ["O", 0.5287, 0.8258, 0.7328], ["O", 0.9244, 0.8608, 0.6694], ["O", 0.2609, 0.2768, 0.7834], ["O", 0.3134, 0.4932, 0.8173], ["Nb", 0.3072, 0.4619, 0.8518], ["O", 0.102, 0.3407, 0.8654], ["O", 0.6335, 0.7568, 0.7828], ["O", 0.9743, 0.4926, 0.9625], ["O", 0.7108, 0.2855, 0.6473], ["O", 0.7864, 0.5296, 0.7552], ["Nb", 0.9411, 0.2344, 0.715], ["Nb", 0.3314, 0.9849, 0.9383], ["O", 0.132, 0.0186, 0.8167], ["Nb", 0.9948, 0.8472, 0.6345], ["O", 0.1612, 0.9578, 0.9157], ["O", 0.917, 0.3732, 0.7404], ["O", 0.3409, 0.1658, 0.6147], ["Nb", 0.0947, 0.0323, 0.6872], ["O", 0.4281, 0.3814, 0.7328], ["O", 0.6341, 0.263, 0.7184], ["Nb", 0.4108, 0.7929, 0.8332], ["O", 0.8702, 0.6861, 0.6159], ["O", 0.4675, 0.4499, 0.9625], ["O", 0.6405, 0.4616, 0.9166], ["O", 0.801, 0.6946, 0.8507], ["O", 0.4898, 0.6419, 0.9147], ["La", 0.649, 0.4623, 0.8399], ["O", 0.3465, 0.7338, 0.7983], ["Nb", 0.2265, 0.3531, 0.6507], ["O", 0.1686, 0.8615, 0.6149], ["O", 0.3687, 0.6774, 0.6167], ["O", 0.5427, 0.9665, 0.7809], ["O", 0.8422, 0.3764, 0.9172], ["La", 0.0944, 0.1314, 0.8894], ["O", 0.198, 0.3304, 0.6133], ["O", 0.2981, 0.6515, 0.86], ["O", 0.9471, 0.5031, 0.8646], ["O", 0.8469, 0.6729, 0.962], ["Nb", 0.4895, 0.7711, 0.7677], ["Nb", 0.8018, 0.5016, 0.9368], ["O", 0.5815, 0.8198, 0.8401], ["Nb", 0.3426, 0.0299, 0.6356], ["O", 0.9567, 0.0929, 0.6927], ["Nb", 0.9842, 0.8485, 0.9375], ["Nb", 0.7573, 0.6791, 0.774], ["O", 0.8101, 0.0968, 0.7342], ["O", 0.626, 0.0231, 0.6847], ["O", 0.64, 0.5277, 0.7984], ["O", 0.4668, 0.1518, 0.9192], ["Nb", 0.5239, 0.6757, 0.6341], ["O", 0.8599, 0.1832, 0.6169], ["Nb", 0.8963, 0.3233, 0.6415], ["La", 0.7218, 0.8707, 0.7047], ["O", 0.1316, 0.3152, 0.7278], ["Nb", 0.6318, 0.1832, 0.6825], ["O", 0.4793, 0.2331, 0.8242], ["Nb", 0.2888, 0.1832, 0.8124], ["La", 0.1378, 0.7041, 0.8887], ["O", 0.3478, 0.1615, 0.9619], ["Nb", 0.0206, 0.3644, 0.9422], ["O", 0.7771, 0.2044, 0.8747], ["O", 0.6741, 0.2575, 0.7835], ["O", 0.3358, 0.671, 0.962], ["O", 0.3538, 0.0795, 0.7832], ["O", 0.533, 0.5283, 0.6154], ["O", 0.3731, 0.5145, 0.6603], ["O", 0.2302, 0.2094, 0.671], ["O", 0.1719, 0.9428, 0.6603], ["O", 0.6308, 0.8264, 0.9615], ["O", 0.9632, 0.2189, 0.9134], ["Nb", 0.5064, 0.0938, 0.7989], ["O", 0.4484, 0.1226, 0.6671], ["O", 0.6058, 0.7448, 0.6675], ["O", 0.8505, 0.2845, 0.6859], ["O", 0.4972, 0.5295, 0.8608], ["O", 0.0697, 0.3638, 0.6611], ["O", 0.2692, 0.2612, 0.847], ["O", 0.1696, 0.8628, 0.9626], ["O", 0.9909, 0.9746, 0.9635], ["Nb", 0.9681, 0.8473, 0.8361], ["O", 0.098, 0.8183, 0.853], ["O", 0.1031, 0.4903, 0.9115], ["O", 0.344, 0.8431, 0.9186], ["O", 0.8881, 0.8854, 0.9119], ["O", 0.6648, 0.8248, 0.6136], ["O", 0.8475, 0.2051, 0.9613], ["O", 0.482, 0.9921, 0.9616], ["O", 0.4624, 0.9907, 0.6158], ["O", 0.1507, 0.3514, 0.9631], ["O", 0.7706, 0.7513, 0.7392], ["La", 0.6839, 0.128, 0.9228], ["O", 0.9998, 0.9895, 0.6148], ["O", 0.1394, 0.008, 0.7195], ["Nb", 0.7479, 0.352, 0.7496], ["Nb", 0.9478, 0.3545, 0.8808], ["O", 0.9697, 0.4723, 0.6173], ["O", 0.9091, 0.7847, 0.7971], ["O", 0.6115, 0.9124, 0.9083], ["O", 0.9499, 0.6669, 0.9178], ["La", 0.6757, 0.7759, 0.8806], ["Nb", 0.2965, 0.3877, 0.7503], ["O", 0.9395, 0.9722, 0.857], ["O", 0.3154, 0.2987, 0.9126], ["O", 0.4378, 0.9757, 0.8328]]}, "structure_after_r2scan": {"lattice_angstrom": [[9.567, 5.524, 0.0], [-9.567, 5.524, 0.0], [0.0, 0.0, 48.567]], "sites_fractional": [["Ga", 0.0003, 0.4974, 0.5799], ["Ga", 0.168, 0.8337, 0.5771], ["Ga", 0.0014, 0.9996, 0.577], ["Ga", 0.172, 0.3346, 0.5766], ["Ga", 0.3386, 0.6677, 0.5798], ["Ga", 0.3325, 0.1655, 0.5769], ["Ga", 0.5045, 0.5038, 0.5782], ["Ga", 0.6684, 0.8335, 0.5769], ["Ga", 0.4964, 0.9951, 0.5784], ["Ga", 0.6673, 0.3327, 0.5724], ["Ga", 0.8347, 0.668, 0.578], ["Ga", 0.8389, 0.166, 0.579], ["N", 0.1673, 0.6639, 0.5664], ["N", 0.3345, 0.0004, 0.5637], ["N", 0.1675, 0.1653, 0.5639], ["N", 0.3378, 0.5021, 0.5643], ["N", 0.5011, 0.8347, 0.5642], ["N", 0.5007, 0.3337, 0.5647], ["N", 0.6711, 0.6673, 0.5637], ["N", 0.836, 0.0018, 0.5646], ["N", 0.6683, 0.1645, 0.5661], ["N", 0.8353, 0.4998, 0.5651], ["N", 0.0012, 0.8328, 0.5638], ["N", 0.0024, 0.3338, 0.5651], ["Ga", 0.1673, 0.6661, 0.5253], ["Ga", 0.3333, 0.9998, 0.5241], ["Ga", 0.1664, 0.1662, 0.524], ["Ga", 0.3342, 0.5011, 0.5245], ["Ga", 0.4996, 0.8329, 0.5245], ["Ga", 0.4987, 0.3339, 0.5239], ["Ga", 0.6675, 0.6669, 0.5242], ["Ga", 0.8337, 0.0001, 0.5244], ["Ga", 0.6667, 0.1643, 0.5243], ["Ga", 0.8354, 0.502, 0.5241], ["Ga", 0.0002, 0.8335, 0.5241], ["Ga", 0.0004, 0.3336, 0.5248], ["N", 0.0, 0.5, 0.5111], ["N", 0.1667, 0.8333, 0.5111], ["N", 0.0, 0.0, 0.5111], ["N", 0.1667, 0.3333, 0.5111], ["N", 0.3333, 0.6667, 0.5111], ["N", 0.3333, 0.1667, 0.5111], ["N", 0.5, 0.5, 0.5111], ["N", 0.6667, 0.8333, 0.5111], ["N", 0.5, 0.0, 0.5111], ["N", 0.6667, 0.3333, 0.5111], ["N", 0.8333, 0.6667, 0.5111], ["N", 0.8333, 0.1667, 0.5111], ["Ga", 0.0, 0.5, 0.4708], ["Ga", 0.1667, 0.8333, 0.4708], ["Ga", 0.0, 0.0, 0.4708], ["Ga", 0.1667, 0.3333, 0.4708], ["Ga", 0.3333, 0.6667, 0.4708], ["Ga", 0.3333, 0.1667, 0.4708], ["Ga", 0.5, 0.5, 0.4708], ["Ga", 0.6667, 0.8333, 0.4708], ["Ga", 0.5, 0.0, 0.4708], ["Ga", 0.6667, 0.3333, 0.4708], ["Ga", 0.8333, 0.6667, 0.4708], ["Ga", 0.8333, 0.1667, 0.4708], ["N", 0.1667, 0.6667, 0.4576], ["N", 0.3333, 1.0, 0.4576], ["N", 0.1667, 0.1667, 0.4576], ["N", 0.3333, 0.5, 0.4576], ["N", 0.5, 0.8333, 0.4576], ["N", 0.5, 0.3333, 0.4576], ["N", 0.6667, 0.6667, 0.4576], ["N", 0.8333, 1.0, 0.4576], ["N", 0.6667, 0.1667, 0.4576], ["N", 0.8333, 0.5, 0.4576], ["N", 0.0, 0.8333, 0.4576], ["N", 1.0, 0.3333, 0.4576], ["Ga", 0.1667, 0.6667, 0.4173], ["Ga", 0.3333, 1.0, 0.4173], ["Ga", 0.1667, 0.1667, 0.4173], ["Ga", 0.3333, 0.5, 0.4173], ["Ga", 0.5, 0.8333, 0.4173], ["Ga", 0.5, 0.3333, 0.4173], ["Ga", 0.6667, 0.6667, 0.4173], ["Ga", 0.8333, 1.0, 0.4173], ["Ga", 0.6667, 0.1667, 0.4173], ["Ga", 0.8333, 0.5, 0.4173], ["Ga", 0.0, 0.8333, 0.4173], ["Ga", 1.0, 0.3333, 0.4173], ["N", 0.0, 0.5, 0.4041], ["N", 0.1667, 0.8333, 0.4041], ["N", 0.0, 0.0, 0.4041], ["N", 0.1667, 0.3333, 0.4041], ["N", 0.3333, 0.6667, 0.4041], ["N", 0.3333, 0.1667, 0.4041], ["N", 0.5, 0.5, 0.4041], ["N", 0.6667, 0.8333, 0.4041], ["N", 0.5, 0.0, 0.4041], ["N", 0.6667, 0.3333, 0.4041], ["N", 0.8333, 0.6667, 0.4041], ["N", 0.8333, 0.1667, 0.4041], ["Ga", 0.0, 0.5, 0.3638], ["Ga", 0.1667, 0.8333, 0.3638], ["Ga", 0.0, 0.0, 0.3638], ["Ga", 0.1667, 0.3333, 0.3638], ["Ga", 0.3333, 0.6667, 0.3638], ["Ga", 0.3333, 0.1667, 0.3638], ["Ga", 0.5, 0.5, 0.3638], ["Ga", 0.6667, 0.8333, 0.3638], ["Ga", 0.5, 0.0, 0.3638], ["Ga", 0.6667, 0.3333, 0.3638], ["Ga", 0.8333, 0.6667, 0.3638], ["Ga", 0.8333, 0.1667, 0.3638], ["N", 0.1667, 0.6667, 0.3506], ["N", 0.3333, 1.0, 0.3506], ["N", 0.1667, 0.1667, 0.3506], ["N", 0.3333, 0.5, 0.3506], ["N", 0.5, 0.8333, 0.3506], ["N", 0.5, 0.3333, 0.3506], ["N", 0.6667, 0.6667, 0.3506], ["N", 0.8333, 1.0, 0.3506], ["N", 0.6667, 0.1667, 0.3506], ["N", 0.8333, 0.5, 0.3506], ["N", 0.0, 0.8333, 0.3506], ["N", 1.0, 0.3333, 0.3506], ["H", 0.3333, 1.0, 0.3296], ["H", 0.1667, 0.1667, 0.3296], ["H", 0.3333, 0.5, 0.3296], ["H", 0.5, 0.8333, 0.3296], ["H", 0.6667, 0.6667, 0.3296], ["H", 0.6667, 0.1667, 0.3296], ["H", 0.8333, 0.5, 0.3296], ["H", 0.0, 0.8333, 0.3296], ["H", 1.0, 0.3333, 0.3296], ["Ga", 0.9963, 0.5008, 0.0007], ["Ga", 0.1657, 0.8351, 0.0005], ["Ga", 0.9982, 0.9992, 0.0007], ["Ga", 0.1666, 0.3359, 0.001], ["Ga", 0.3314, 0.6672, 0.9995], ["Ga", 0.3338, 0.1665, 0.9998], ["Ga", 0.4959, 0.4957, 0.9993], ["Ga", 0.6615, 0.8323, 0.999], ["Ga", 0.4983, 0.9988, 1.0], ["Ga", 0.6653, 0.3345, 0.0005], ["Ga", 0.8325, 0.6677, 0.0007], ["Ga", 0.8337, 0.1704, 0.9988], ["N", 0.1643, 0.6672, 0.0128], ["N", 0.333, 0.0005, 0.0135], ["N", 0.1666, 0.1676, 0.0125], ["N", 0.3335, 0.5015, 0.0132], ["N", 0.4976, 0.8335, 0.0136], ["N", 0.4984, 0.332, 0.0137], ["N", 0.6633, 0.6652, 0.0121], ["N", 0.8303, 0.0007, 0.0121], ["N", 0.6656, 0.167, 0.0125], ["N", 0.8311, 0.501, 0.0139], ["N", 0.9986, 0.833, 0.014], ["N", 0.9989, 0.3349, 0.0137], ["Ga", 0.1666, 0.6668, 0.0531], ["Ga", 0.3337, 0.0002, 0.0534], ["Ga", 0.1671, 0.1669, 0.0532], ["Ga", 0.3338, 0.5006, 0.0532], ["Ga", 0.4997, 0.8334, 0.0533], ["Ga", 0.4998, 0.3332, 0.0534], ["Ga", 0.6659, 0.6664, 0.0528], ["Ga", 0.8324, 0.0002, 0.0527], ["Ga", 0.6666, 0.1666, 0.0529], ["Ga", 0.8331, 0.5002, 0.0536], ["Ga", 1.0, 0.833, 0.0537], ["Ga", 0.9995, 0.3334, 0.0535], ["N", 0.0, 0.5, 0.0667], ["N", 0.1667, 0.8333, 0.0667], ["N", 0.0, 0.0, 0.0667], ["N", 0.1667, 0.3333, 0.0667], ["N", 0.3333, 0.6667, 0.0667], ["N", 0.3333, 0.1667, 0.0667], ["N", 0.5, 0.5, 0.0667], ["N", 0.6667, 0.8333, 0.0667], ["N", 0.5, 0.0, 0.0667], ["N", 0.6667, 0.3333, 0.0667], ["N", 0.8333, 0.6667, 0.0667], ["N", 0.8333, 0.1667, 0.0667], ["Ga", 0.0, 0.5, 0.107], ["Ga", 0.1667, 0.8333, 0.107], ["Ga", 0.0, 0.0, 0.107], ["Ga", 0.1667, 0.3333, 0.107], ["Ga", 0.3333, 0.6667, 0.107], ["Ga", 0.3333, 0.1667, 0.107], ["Ga", 0.5, 0.5, 0.107], ["Ga", 0.6667, 0.8333, 0.107], ["Ga", 0.5, 0.0, 0.107], ["Ga", 0.6667, 0.3333, 0.107], ["Ga", 0.8333, 0.6667, 0.107], ["Ga", 0.8333, 0.1667, 0.107], ["N", 0.1667, 0.6667, 0.1201], ["N", 0.3333, 1.0, 0.1201], ["N", 0.1667, 0.1667, 0.1201], ["N", 0.3333, 0.5, 0.1201], ["N", 0.5, 0.8333, 0.1201], ["N", 0.5, 0.3333, 0.1201], ["N", 0.6667, 0.6667, 0.1201], ["N", 0.8333, 1.0, 0.1201], ["N", 0.6667, 0.1667, 0.1201], ["N", 0.8333, 0.5, 0.1201], ["N", 0.0, 0.8333, 0.1201], ["N", 1.0, 0.3333, 0.1201], ["Ga", 0.1667, 0.6667, 0.1604], ["Ga", 0.3333, 1.0, 0.1604], ["Ga", 0.1667, 0.1667, 0.1604], ["Ga", 0.3333, 0.5, 0.1604], ["Ga", 0.5, 0.8333, 0.1604], ["Ga", 0.5, 0.3333, 0.1604], ["Ga", 0.6667, 0.6667, 0.1604], ["Ga", 0.8333, 1.0, 0.1604], ["Ga", 0.6667, 0.1667, 0.1604], ["Ga", 0.8333, 0.5, 0.1604], ["Ga", 0.0, 0.8333, 0.1604], ["Ga", 1.0, 0.3333, 0.1604], ["N", 0.0, 0.5, 0.1736], ["N", 0.1667, 0.8333, 0.1736], ["N", 0.0, 0.0, 0.1736], ["N", 0.1667, 0.3333, 0.1736], ["N", 0.3333, 0.6667, 0.1736], ["N", 0.3333, 0.1667, 0.1736], ["N", 0.5, 0.5, 0.1736], ["N", 0.6667, 0.8333, 0.1736], ["N", 0.5, 0.0, 0.1736], ["N", 0.6667, 0.3333, 0.1736], ["N", 0.8333, 0.6667, 0.1736], ["N", 0.8333, 0.1667, 0.1736], ["Ga", 0.0, 0.5, 0.2139], ["Ga", 0.1667, 0.8333, 0.2139], ["Ga", 0.0, 0.0, 0.2139], ["Ga", 0.1667, 0.3333, 0.2139], ["Ga", 0.3333, 0.6667, 0.2139], ["Ga", 0.3333, 0.1667, 0.2139], ["Ga", 0.5, 0.5, 0.2139], ["Ga", 0.6667, 0.8333, 0.2139], ["Ga", 0.5, 0.0, 0.2139], ["Ga", 0.6667, 0.3333, 0.2139], ["Ga", 0.8333, 0.6667, 0.2139], ["Ga", 0.8333, 0.1667, 0.2139], ["N", 0.1667, 0.6667, 0.2271], ["N", 0.3333, 1.0, 0.2271], ["N", 0.1667, 0.1667, 0.2271], ["N", 0.3333, 0.5, 0.2271], ["N", 0.5, 0.8333, 0.2271], ["N", 0.5, 0.3333, 0.2271], ["N", 0.6667, 0.6667, 0.2271], ["N", 0.8333, 1.0, 0.2271], ["N", 0.6667, 0.1667, 0.2271], ["N", 0.8333, 0.5, 0.2271], ["N", 0.0, 0.8333, 0.2271], ["N", 1.0, 0.3333, 0.2271], ["H", 0.3333, 1.0, 0.2481], ["H", 0.1667, 0.1667, 0.2481], ["H", 0.3333, 0.5, 0.2481], ["H", 0.5, 0.8333, 0.2481], ["H", 0.6667, 0.6667, 0.2481], ["H", 0.6667, 0.1667, 0.2481], ["H", 0.8333, 0.5, 0.2481], ["H", 0.0, 0.8333, 0.2481], ["H", 1.0, 0.3333, 0.2481], ["O", 0.3388, 0.5548, 0.7568], ["Nb", 0.4592, 0.3269, 0.9351], ["Nb", 0.4825, 0.7647, 0.9364], ["O", 0.6731, 0.3604, 0.9627], ["O", 0.5158, 0.7991, 0.7305], ["O", 0.9251, 0.8483, 0.6694], ["O", 0.2737, 0.275, 0.7848], ["O", 0.3479, 0.519, 0.8221], ["Nb", 0.3179, 0.4496, 0.8554], ["O", 0.1089, 0.332, 0.8666], ["O", 0.6123, 0.7268, 0.7818], ["O", 0.9733, 0.4881, 0.9625], ["O", 0.7097, 0.279, 0.6485], ["O", 0.7825, 0.5103, 0.7574], ["Nb", 0.9367, 0.2154, 0.7166], ["Nb", 0.3369, 0.9878, 0.9383], ["O", 0.1211, 0.0136, 0.8172], ["Nb", 0.9961, 0.8402, 0.6346], ["O", 0.1672, 0.956, 0.9157], ["O", 0.9092, 0.3488, 0.7417], ["O", 0.3412, 0.1635, 0.615], ["Nb", 0.0913, 0.0241, 0.6872], ["O", 0.4326, 0.3793, 0.7332], ["O", 0.6302, 0.2438, 0.7205], ["Nb", 0.4102, 0.7505, 0.8321], ["O", 0.8701, 0.6811, 0.6154], ["O", 0.4677, 0.4481, 0.9624], ["O", 0.6454, 0.4631, 0.9169], ["O", 0.8011, 0.6763, 0.8521], ["O", 0.4828, 0.6323, 0.9155], ["La", 0.6503, 0.4401, 0.8416], ["O", 0.3389, 0.7188, 0.7963], ["Nb", 0.222, 0.3457, 0.6507], ["O", 0.1693, 0.8563, 0.6148], ["O", 0.3675, 0.6726, 0.6167], ["O", 0.538, 0.9505, 0.7782], ["O", 0.8434, 0.372, 0.9169], ["La", 0.0889, 0.1178, 0.8902], ["O", 0.1942, 0.325, 0.6133], ["O", 0.3031, 0.6395, 0.8632], ["O", 0.96, 0.5015, 0.864], ["O", 0.8509, 0.6706, 0.9623], ["Nb", 0.476, 0.7524, 0.7661], ["Nb", 0.8069, 0.4985, 0.9371], ["O", 0.584, 0.7885, 0.8403], ["Nb", 0.3439, 0.0277, 0.6362], ["O", 0.9494, 0.078, 0.6915], ["Nb", 0.9906, 0.8437, 0.9383], ["Nb", 0.747, 0.6593, 0.7753], ["O", 0.8113, 0.072, 0.7355], ["O", 0.6189, 0.009, 0.6855], ["O", 0.6364, 0.508, 0.8002], ["O", 0.4742, 0.1539, 0.9191], ["Nb", 0.5226, 0.6685, 0.6342], ["O", 0.8553, 0.1755, 0.6171], ["Nb", 0.8921, 0.3149, 0.6421], ["La", 0.7187, 0.8516, 0.706], ["O", 0.1261, 0.2892, 0.728], ["Nb", 0.6312, 0.1717, 0.6842], ["O", 0.4751, 0.2051, 0.826], ["Nb", 0.289, 0.1657, 0.8123], ["La", 0.1476, 0.7044, 0.8886], ["O", 0.3521, 0.1605, 0.9618], ["Nb", 0.02, 0.3592, 0.9422], ["O", 0.7818, 0.2052, 0.8739], ["O", 0.6682, 0.2356, 0.7854], ["O", 0.3342, 0.6715, 0.9622], ["O", 0.3439, 0.0526, 0.7855], ["O", 0.5341, 0.5235, 0.6152], ["O", 0.3698, 0.5074, 0.6597], ["O", 0.2262, 0.2017, 0.6707], ["O", 0.1727, 0.9375, 0.6601], ["O", 0.6304, 0.8183, 0.9618], ["O", 0.9626, 0.2125, 0.9135], ["Nb", 0.4995, 0.0647, 0.8004], ["O", 0.4499, 0.1158, 0.6674], ["O", 0.6062, 0.7342, 0.6671], ["O", 0.846, 0.2665, 0.6865], ["O", 0.5026, 0.5075, 0.8657], ["O", 0.0667, 0.3576, 0.6614], ["O", 0.2783, 0.2591, 0.846], ["O", 0.173, 0.8612, 0.9626], ["O", 0.9945, 0.9718, 0.9635], ["Nb", 0.9611, 0.8354, 0.8368], ["O", 0.0976, 0.8167, 0.8535], ["O", 0.1033, 0.4853, 0.9117], ["O", 0.3519, 0.8469, 0.9186], ["O", 0.8952, 0.881, 0.9124], ["O", 0.6629, 0.8198, 0.6137], ["O", 0.847, 0.2014, 0.9612], ["O", 0.4866, 0.9915, 0.9616], ["O", 0.4624, 0.9888, 0.6157], ["O", 0.1507, 0.3481, 0.9632], ["O", 0.7652, 0.7293, 0.7399], ["La", 0.6868, 0.1218, 0.9218], ["O", 0.0007, 0.9845, 0.6152], ["O", 0.1341, 0.9997, 0.7197], ["Nb", 0.7423, 0.3324, 0.7521], ["Nb", 0.9549, 0.3519, 0.8808], ["O", 0.965, 0.4639, 0.6174], ["O", 0.8977, 0.7723, 0.7978], ["O", 0.6176, 0.9035, 0.9088], ["O", 0.9567, 0.6632, 0.9183], ["La", 0.6766, 0.7581, 0.8824], ["Nb", 0.2935, 0.3729, 0.7504], ["O", 0.929, 0.9571, 0.8577], ["O", 0.3183, 0.2936, 0.9121], ["O", 0.4429, 0.9398, 0.8321]]}, "definitions": "The barrier for holes is the channel's valence edge less the insulator's, and that for electrons is the insulator's conduction edge less the channel's. By our own rule, the glass's valence edge passes over one filled level for every 20 anions, which in oxides usually puts it 0.2 to 0.7 eV under the highest, and with nitrogen can put it further. Its conduction edge passes over up to as many empty levels that are spread over fewer than ten atoms.", "run_times": ["r²SCAN and HSE06 on the channel's crystal (4 atoms): 11 s on 16 vCPUs (Intel Xeon).", "melt, quench and vibrations of the glass with PET-MAD, 6 runs (99 atoms): 1,762 to 2,413 s each on 4 vCPUs (AMD EPYC).", "r²SCAN relaxation of the glass in the DFT code, 6 runs (99 atoms): 190 to 1,430 s each on 16 vCPUs (Intel Xeon).", "levels of the glass in the DFT code, once with HSE06 and twice with dielectric-dependent PBE0, 6 runs (99 atoms): 485 to 938 s each on 16 vCPUs (Intel Xeon).", "melt and quench of the insulator on the channel with PET-MAD, 10 runs (276 atoms): 1,165 to 1,788 s each on 16 vCPUs (AMD EPYC).", "r²SCAN relaxation of the stack in the DFT code, 10 runs (366 atoms): 422 to 1,496 s each on 16 vCPUs (Intel Xeon)."]}